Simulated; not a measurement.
{"formula": "CaMgSc4O8", "space_group": "R3m", "property": "effective masses", "method": {"name": "r²SCAN without spin–orbit coupling or phonons, as the bare bands' conductivity masses, averaged over each edge's carriers at 300 K", "program": "The DFT code and BoltzTraP2 26.3.1", "known_error": "In our tests against HSE06 with spin–orbit coupling, r²SCAN's mean masses were 8% off for the electrons of 12 semiconductors and 13% off for the holes of nine, which were mostly too light."}, "notes": ["A carrier's mass is the harmonic mean over directions.", "The distance to the next band is the least at one k-point, among the states within 0.1 eV of the edge.", "The remaining notes are on the crystal's structure and ground state.", "The gap in r²SCAN is typically 20 to 30% too narrow, by our tests."], "values": {"electron_mass_mₑ": 1.0, "electron_masses_by_direction_mₑ": {"in the ab plane": 1.0, "along c": 1.1}, "electron_density_of_states_mass_mₑ": 1.7, "effective_density_of_conduction_states_at_300_K_per_cm3": 5.4e+19, "conduction_bottom_at": "Γ", "distance_to_the_next_conduction_band_eV": 0.0, "hole_mass_mₑ": 2.8, "hole_masses_by_direction_mₑ": {"in the ab plane": 4.7, "along c": 1.5}, "hole_density_of_states_mass_mₑ": 6.9, "effective_density_of_valence_states_at_300_K_per_cm3": 4.6e+20, "valence_top_at": "Γ", "distance_to_the_next_valence_band_eV": 0.04}, "structure": {"cell": {"a": 6.263, "c": 15.545}, "sites": [["Ca", "3a", 0, 0, 0], ["Mg", "3a", 0, 0, 0.3803], ["Sc", "3a", 0, 0, 0.6207], ["Sc", "9b", 0.1692, 0.8308, 0.832], ["O", "3a", 0, 0, 0.2423], ["O", "3a", 0, 0, 0.7562], ["O", "9b", 0.1599, 0.8401, 0.0936], ["O", "9b", 0.1717, 0.8283, 0.5741]], "relaxed_in": "r²SCAN", "starting_structure": "a calculated one from the Alexandria database"}, "ground_state": {"method": "r²SCAN", "program": "dft", "energy_above_hull_meV_per_atom": 99, "magnetic_order": "none"}, "notes_on_the_results": {"notes": ["Two bands meet at the conduction bottom, to within 5 meV."]}, "run_times": {"this_property": ["r²SCAN single point with band energies, 2 runs (14 atoms, 4×4×4 k-mesh): 8 s (bands at 6 k-points) and 19 s (bands at 44 k-points) on 4 vCPUs (AMD EPYC).", "r²SCAN single point with band energies, 4 runs (14 atoms, 4×4×4 k-mesh): from 13 s (bands at 259 k-points) to 21 s (bands at 320 k-points) on 16 vCPUs (AMD EPYC), summing to 64 s.", "BoltzTraP2, band interpolation and Boltzmann transport (14 atoms, 7 bands, 549 irreducible k-points): 38 s on 4 vCPUs (AMD EPYC).", "Together these used 21 vCPU-minutes."]}}